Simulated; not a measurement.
{"fragment": "SiCl3", "formula": "SiCl3", "covered_by": "CH*, 4 in the cell, or 3.2 a nm²", "face": "tetragonal MoSi₂(112)", "about": "Part of a network of reactions for the thermal atomic layer deposition of MoSi2 on itself. The slab was cut from the crystal at rev-vdW-DF2's lattice (a = 3.215, c = 7.867 Å), and is 8.3 Å thick, with its lowest 57% of atoms held and Si outermost. In rev-vdW-DF2 it had the lowest surface energy of 19 endings of 9 low-index faces that aren't polar, each in its smallest cell, at chemical potentials midway between those of the film's equilibria with its two neighbouring solids. In rev-vdW-DF2's tests of this slab with Cl, CO and an adatom, a finer k-mesh than the energies' moved an energy of adsorption by up to 0.02 eV (1.8%), a wider cell (where the site was the same) by 0.03 eV (2.3%), and more held layers by 0.09 eV (7.4%), where the percentages are of those energies' mean size. Its outer atoms shift off their symmetric places, in patterns that lie within 0.02 eV a cell of one another. The film is taken to be this form of the crystal, though it may grow in another, or be amorphous.", "method": "Plane-wave PAW DFT in our DFT code. rev-vdW-DF2 made the structures and vibrations, from starts that learned potentials proposed, and r²SCAN+rVV10, optB88-vdW and RPBE are single points on those structures. optB88-vdW is close kin to rev-vdW-DF2, so their agreement shows little. RPBE has no dispersion, so it binds large fragments too weakly, to the slab and to each other. A star marks what is adsorbed. Energies are electronic, with no zero-point energy unless they say so. PET-MAD ran with D3 dispersion. The slab is Mo24Si60, with its lowest 48 atoms held, in a cell of 1.24 nm² by 25 Å, with a dipole correction. Its k-mesh is 2×2 shifted for structures and 3×3 for energies, which are extrapolated from a Gaussian smearing of 0.2 eV. Each energy had a search for lower electronic states. rev-vdW-DF2's also tested for a magnet, and the other methods have spin only where it found one. In a bond or a structure the slab's atoms are marked (s) and the layer's (l), and z is from the slab's highest atom under the layer alone. Atoms count as bonded within 1.22 times the sum of their covalent radii plus 0.1 Å, and hollows of different stacking aren't told apart. Wavenumbers are with the slab held still, so by the reduced mass the stretch of a bond to one of its atoms is too low, by up to about half where that atom is much the lighter. The layer is held still too, so the stretch of a heavy atom's bond to one of its light atoms can be several times too low. The layer's copies are spectators, and whatever the equation names is added to them. Every structure has that same count, which stay whole on the slab but are arranged anew, and its energy is taken against the layer alone, as its own search arranged it, which needn't be the lowest way. What is added can squeeze the spectators into the rest of a small cell, which can cost more than on a wide face at this coverage. Only a metal atom that is added, bare or in a complex, may bond to spectators, and not if one of its ligands is their like. Any other bond to one counts as another species, and so as another step. Whether such a layer would form, or last at a process's temperature, isn't tested here.", "the_layer_alone_in_rev-vdW-DF2": {"copies_by_their_bonds": {"C to 1 Mo and 2 Si": 4}}, "known_errors": ["Against 9 binding energies of H, O and small molecules on Ru, Rh and Ir, derived from measurements, the mean absolute error was 0.33 eV (29% of the mean size) in rev-vdW-DF2, 0.49 (43%) in r²SCAN+rVV10, 0.33 (29%) in optB88-vdW and 0.29 (25%) in RPBE. In rev-vdW-DF2, all of them were too strong. RPBE's error is mostly that of NH₃ and two alkanes, which it binds too weakly or not at all. In rev-vdW-DF2, 7 differences between them of over 0.2 eV (0.61 on average) were 25% off, and 100% had the right sign. So rev-vdW-DF2 missed our pass mark (0.2 eV and 25%, with differences under 50% off and 85% right in sign). Trends between faces are barely tested. No measured case had a halogen, a precursor or a large ligand, or was on Mo or a compound.", "That check is of clean faces. Among spectators only two values were checked, water's binding among O on Ru and CO's barrier to burning among O on Rh (with 0.44 of a layer, against the measured 0.5), and the mean absolute error was 0.18 eV (20% of the mean size) in rev-vdW-DF2, 0.33 (37%) in r²SCAN+rVV10, 0.18 (21%) in optB88-vdW and 0.27 (30%) in RPBE. These are too few for a pass.", "A lower arrangement may exist. A fragment that is no step's reactant has seldom had such a start.", "Of 161 random states and tops on covered faces, a search twice as long from another seed found one lower by over 0.1 eV for 29 (18%), by 1.12 eV at most, and only a higher one for 25. It found one for 1 of the 2 that had none.", "In 14 random cases with no spin in the narrower cells, VASP's r²SCAN+rVV10 gave the saddles' heights over their two ends within 0.008 eV of this program's on average (1.0% of their mean size), and 0.04 eV at worst."], "search": "The learned potential PET-MAD relaxed 56 starts, and then 32 changes to the lowest. Some were set aside, as it broke up (11 starts). Another learned potential relaxed the lowest again. DFT relaxed 5 of the proposed structures.", "reaction": "3 HCl(g) + SiH4(g) → SiCl3* + 3.5 H2(g)", "its_energy_eV": {"covered": {"rev-vdW-DF2": -3.73, "r²SCAN+rVV10": -3.89, "optB88-vdW": -3.91, "RPBE": -2.76, "range": "1.15 eV, 32% of their mean size (0.18 eV without RPBE)", "signs": "agree"}}, "in_rev-vdW-DF2": {"bonded": "Si to 1 Si", "bonds_to_the_slab_Å": {"Si2–Si(s)": [2.35]}, "own_bonds_Å": {"Cl1–Si2": 2.07, "Si2–Cl3": 2.08, "Si2–Cl4": 2.08}, "bader_charge_e": -0.37, "bader_charges_e": {"Cl1": -0.74, "Si2": 1.84, "Cl3": -0.73, "Cl4": -0.73}, "work_function_eV": {"the_layer_alone": 4.19, "with_it": 4.71}, "wavenumbers_cm-1": "17 23 31 91 97 105 168 172 275 482 519 529", "to_the_nearest_spectators_Å": ["Cl4–H(l) 2.98", "Cl3–H(l) 3.28", "Si2–C(l) 4.24"], "structure_Å": "Cl1 0.00 0.00 3.12; Si2 1.09 1.58 2.34; Cl3 3.02 1.41 3.09; Cl4 0.29 3.33 3.12; Si(s) 1.13 1.68 0.00; H(l) 2.59 4.33 1.52; H(l) 5.84 0.91 1.49; C(l) 2.88 -1.81 0.52"}, "notes": ["So that value says nothing of the layer's effect, and isn't given."], "run_times": ["a search for a fragment's layers with the learned potential PET-MAD (120 atoms): 2,987 s on 16 vCPUs (AMD EPYC).", "anneals by molecular dynamics, and relaxations with a learned potential, and not DFT (92 atoms): 129 s on one shared H100.", "relaxations with a learned potential, and not DFT, 2 runs (92 to 96 atoms): 1 s each on one shared H100.", "rev-vdW-DF2 relaxation of a slab in our DFT code, 10 runs (92 to 96 atoms): 58 to 240 s each on 16 vCPUs (AMD EPYC, Intel Xeon).", "rev-vdW-DF2 single point on a slab in our DFT code, with a search for lower electronic states, 3 runs (92 to 96 atoms): 34 to 612 s each on 16 vCPUs (AMD EPYC, Intel Xeon).", "a search for a fragment's poses with the learned potential PET-MAD (88 atoms): 511 s on 16 vCPUs (AMD EPYC).", "a search for a fragment's poses among spectators with the learned potential PET-MAD (96 atoms): 264 s on 16 vCPUs (Intel Xeon).", "r²SCAN+rVV10 single point on a slab in our DFT code, with a search for lower electronic states, 2 runs (92 to 96 atoms): 145 to 254 s each on 16 vCPUs (AMD EPYC, Intel Xeon).", "optB88-vdW single point on a slab in our DFT code, with a search for lower electronic states, 2 runs (92 to 96 atoms): 59 to 156 s each on 16 vCPUs (AMD EPYC, Intel Xeon).", "RPBE single point on a slab in our DFT code, with a search for lower electronic states, 2 runs (92 to 96 atoms): 33 to 47 s each on 16 vCPUs (AMD EPYC).", "rev-vdW-DF2 force constants of an adsorbate by finite differences in our DFT code (96 atoms): 742 s on 16 vCPUs (Intel Xeon)."]}